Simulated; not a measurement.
{"formula": "K3Be2Cl8", "space_group": "R-3m", "property": "band gap", "method": {"name": "HSE06, without phonons or spin–orbit coupling", "program": "dft", "known_error": "In our tests HSE06 and r²SCAN disagreed on which magnets are half-metals, as on Co₂MnSi and Co₂FeSi, and we have no test of one spin's gap against measurement."}, "notes": ["HSE06 exaggerates a metal's splitting of the spins, and can make a half-metal of one that really has no such gap, or no moments.", "The calculation keeps the crystal's symmetry, so it could miss a gap that needs orbitals or charges to order, or atoms to pair.", "The remaining notes are on the crystal's structure and ground state.", "Without a U, r²SCAN+rVV10 can turn an insulating oxide or halide with moments into a metal.", "r²SCAN+rVV10 can give a metal moments that are too large, or that the real one lacks, and can choose the wrong order."], "caution": "The crystal's structure or ground state is in some doubt; see the notes after the results.", "values": {"band_gap_eV": 0.0, "gap_of_one_spin_eV": 7.32}, "structure": {"cell": {"a": 6.632, "c": 25.176}, "sites": [["K", "3a", 0, 0, 0], ["K", "6c", 0, 0, 0.2067], ["Be", "6c", 0, 0, 0.4084], ["Cl", "6c", 0, 0, 0.3284], ["Cl", "18h", 0.1644, 0.8356, 0.5643]], "relaxed_in": "r²SCAN+rVV10", "starting_structure": "a calculated one from the Alexandria database"}, "ground_state": {"method": "r²SCAN+rVV10", "program": "dft", "energy_above_hull_meV_per_atom": 78, "band_gap_eV": 0.0, "magnetic_order": "ferromagnetic", "kind_of_order_is_decided_in_this_method": false}, "notes_on_the_results": {"notes": ["It is a half-metal in HSE06: the majority spin has a gap of 7.32 eV, with the Fermi level about 0.3 eV above the gap's lower edge.", "In r²SCAN+rVV10 it isn't a half-metal.", "The remaining notes are on the crystal's structure and ground state.", "The magnetic order is undecided, since the lowest states are too close to rank with confidence."]}, "run_times": {"this_property": ["HSE06 single point with band energies (13 atoms, 4×4×4 k-mesh, bands at 3 k-points, spin-polarised): 84 s on 16 vCPUs (Intel Xeon)."]}}